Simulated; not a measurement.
{"formula": "ZrVAl", "space_group": "Imma", "property": "plasma frequency and Fermi velocity", "method": {"name": "r²SCAN", "program": "The DFT code and BoltzTraP2 26.3.1", "known_error": "In our tests on 28 metals, its plasma frequencies missed the measured ones by 13% in the median and were mostly too high, most of all in the magnets Fe and FeSn, at 1.7 and 2.6 times the measured."}, "notes": ["BoltzTraP2 interpolated the bands from 1116 irreducible k-points. The sums over the Fermi surface are at 300 K, without spin–orbit coupling. The plasma frequency is Drude's, unscreened. All electrons are taken to have one mean free path λ, which isn't calculated. Correlations that make electrons heavier are left out.", "These are the figures of the magnetic order that is given, and can change much with that order.", "The remaining notes are on the crystal's structure and ground state.", "r²SCAN can give a metal moments that are too large, or that the real one lacks, and can choose the wrong order.", "r²SCAN's large moments on V made several metals' volumes over 5% too large in our tests."], "caution": "The crystal's structure or ground state is in some doubt; see the notes after the results.", "structure": {"cell": {"a": 5.261, "b": 5.375, "c": 7.592}, "sites": [["Zr", "4e", 0, 0.25, 0.6147], ["V", "4c", 0.25, 0.25, 0.25], ["Al", "4a", 0, 0, 0]], "relaxed_in": "r²SCAN", "starting_structure": "a calculated one from the Alexandria database"}, "values": {"plasma_frequency_eV": 2.27, "rms_fermi_velocity_1e5_m_per_s": 2.41, "resistivity_times_mean_free_path_1e-16_ohm_m2": 25.0, "lowest_plasma_frequency_eV": 1.75, "highest_plasma_frequency_eV": 2.83, "resistivity_times_mean_free_path_along_best_axis_1e-16_ohm_m2": 17.4, "resistivity_times_mean_free_path_along_worst_axis_1e-16_ohm_m2": 35.9, "spin_polarisation_of_current_percent": 8}, "ground_state": {"method": "r²SCAN", "program": "dft", "energy_above_hull_meV_per_atom": 37, "magnetic_order": "ferrimagnetic"}, "notes_on_the_results": {"notes": ["The plasma frequency is 2.83 eV along b, 2.08 along c and 1.75 along a, with a root mean square of 2.27.", "The resistivity times λ is 17.4 × 10⁻¹⁶ Ω m² along b, 29.0 along c and 35.9 along a, with a harmonic mean of 25.0.", "The mean plasma frequency is 1.66 eV for the majority spin and 1.54 eV for the minority spin, which add in squares. In these sums the two spins have 0.37 and 0.23 states per eV and atom, with root-mean-square velocities of 2.25 and 2.67 × 10⁵ m/s. With one relaxation time, the current's spin polarisation is 8%, in favour of the majority spin.", "The remaining notes are on the crystal's structure and ground state.", "In its magnetic order, a distortion shifts atoms by up to 0.01 Å, which is averaged out in the structure that is given."]}, "run_times": {"this_property": ["r²SCAN single point with band energies, 8 runs (12 atoms, 420 k-points, spin-polarised): from 26 s (bands at 175 k-points) to 55 s (bands at 320 k-points) on 16 vCPUs, summing to 5.3 min.", "BoltzTraP2, band interpolation and Boltzmann transport, 4 runs (12 atoms, 16 bands): from 4 s (72 irreducible k-points) to 14 s (1,116 irreducible k-points) on 4 vCPUs (AMD EPYC), summing to 30 s.", "Together these used 88 vCPU-minutes."]}}